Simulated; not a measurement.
{"formula": "C18H24CuN2O12", "space_group": "P-1", "property": "band gap", "method": {"name": "HSE06, without phonons or spin–orbit coupling", "program": "dft", "known_error": "In our tests on nine magnetic oxides of copper, HSE06's gap was always wider than the measured one, by 1.4 eV on average."}, "notes": ["The least direct gap is taken within one spin.", "Excitations within a partly filled d shell can absorb light far below this gap.", "Coordinates of k are in the reciprocal axes of the conventional cell.", "The remaining notes are on the crystal's structure and ground state.", "r²SCAN binds monovalent Cu in oxides too weakly against divalent Cu and the metal, by about 0.1 eV for each Cu atom in our test against measurement. So it makes Cu₂O unstable against CuO and Cu, though the real one is stable.", "r²SCAN+rVV10 can choose the wrong magnetic order, or give one to a crystal that really has none."], "caution": "The crystal's structure or ground state is in some doubt; see the notes after the results.", "values": {"band_gap_eV": 3.09, "gap_type": "between opposite spins", "valence_top_at": "zone-boundary point k = (0.5, 0.5, 0)", "conduction_bottom_at": "zone-boundary point k = (0.5, 0, 0)", "least_direct_gap_eV": 3.11, "least_direct_gap_at": "zone-boundary point k = (0.5, 0, 0.5)", "sizes_of_the_largest_moments_within_atomic_spheres_μB": {"Cu": 0.77}}, "structure": {"cell": {"a": 4.758, "b": 9.347, "c": 11.648, "alpha": 75.83, "beta": 83.51, "gamma": 82.66}, "sites": [["N", "2i", 0.3346, 0.1599, 0.5937], ["H", "2i", 0.0549, 0.4651, 0.8541], ["H", "2i", -0.0008, 0.517, 0.6284], ["H", "2i", 0.1013, 0.2793, 0.1453], ["H", "2i", 0.1477, 0.6629, 0.108], ["H", "2i", 0.1762, 0.0846, 0.6239], ["H", "2i", 0.2849, 0.6337, 0.3012], ["H", "2i", 0.3065, 0.6836, 0.6593], ["H", "2i", 0.3328, 0.6299, 0.9104], ["H", "2i", 0.3251, 0.1373, 0.4227], ["H", "2i", 0.3487, 0.1885, 0.7634], ["H", "2i", 0.4065, 0.2004, 0.2174], ["H", "2i", 0.5372, 0.5148, 0.8554], ["Cu", "1a", 0, 0, 0], ["C", "2i", 0.0576, 0.5367, 0.5332], ["C", "2i", 0.0964, 0.0522, 0.2245], ["C", "2i", 0.2642, 0.643, 0.4868], ["C", "2i", 0.2587, 0.1813, 0.1591], ["C", "2i", 0.3644, 0.6799, 0.3663], ["C", "2i", 0.3738, 0.7105, 0.565], ["C", "2i", 0.4141, 0.1765, 0.0391], ["C", "2i", 0.4248, 0.1915, 0.4777], ["C", "2i", 0.4342, 0.2214, 0.6716], ["O", "2i", -0.0096, 0.033, 0.8302], ["O", "2i", 0.0492, 0.0352, 0.3351], ["O", "2i", 0.1153, 0.5704, 0.1658], ["O", "2i", 0.2976, 0.1314, 0.9638], ["O", "2i", 0.3378, 0.5576, 0.8617], ["O", "2i", 0.3448, 0.777, 0.9824]], "relaxed_in": "r²SCAN+rVV10", "starting_structure": "a measured one from the Crystallography Open Database"}, "ground_state": {"method": "r²SCAN+rVV10", "program": "dft", "energy_above_hull_meV_per_atom": 158, "band_gap_eV": 1.53, "magnetic_order": "ferromagnetic", "kind_of_order_is_decided_in_this_method": false}, "notes_on_the_results": {"notes": ["The valence top is in the majority spin, and the conduction bottom in the other.", "The remaining notes are on the crystal's structure and ground state.", "Its volume ends 7% smaller than in the measured structure from which it began. The calculation leaves out thermal and zero-point expansion.", "The magnetic order is undecided, since the lowest states are too close to rank with confidence."]}, "run_times": {"this_property": ["HSE06 single point with band energies (57 atoms, 20 k-points, bands at 7 k-points, spin-polarised): 97 s on 32 vCPUs (Intel Xeon)."]}}